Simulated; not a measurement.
{"formula": "Th2Se5", "space_group": "Pbcn", "property": "relaxed structure and ground state", "method": {"name": "vdW-DF2", "program": "VASP 6.6.1", "in_general": "The crystal is relaxed with density functional theory in VASP, a plane-wave PAW code, using vdW-DF2, a nonlocal van der Waals functional, with spin. DFT starts from a learned potential's guess (PET-MAD or PET-OMat) where that lies near the starting structure, and from the starting structure too where the guess goes far. A few collinear magnetic orders are tried wherever a moment survives, and the relaxation keeps the starting symmetry unless such an order lowers it. All this is at 0 K, for perfectly ordered crystals, without zero-point energy, spin–orbit coupling or a Hubbard U. VASP gives the energies, forces and stresses, and our own optimiser moves the atoms and the cell, with the stress corrected for the finite cutoff."}, "notes": ["Thorium has no stable isotope, so this crystal is radioactive."], "values": {"volume_Å3_per_atom": 27.28, "density_g_per_cm3": 7.47, "formation_energy_eV_per_atom": -1.559, "band_gap_eV": 0.72, "least_direct_gap_eV": 0.74, "magnetic_order": "none"}, "structure": {"cell": {"a": 8.311, "b": 11.037, "c": 8.327}, "sites": [["Th", "8d", 0.2618, 0.1482, -0.0123], ["Se", "4c", 0, 0.7492, 0.25], ["Se", "8d", 0.1112, 0.1014, 0.3613], ["Se", "8d", 0.1314, 0.3941, 0.1175]], "relaxed_in": "vdW-DF2", "starting_structure": "a measured one from the Crystallography Open Database", "before_relaxation": {"space_group": "Pbcn", "cell": {"a": 7.922, "b": 10.715, "c": 7.938}, "sites": [["Th", "8d", 0.245, 0.147, 0.007], ["Se", "4c", 0, 0.755, 0.25], ["Se", "8d", 0.1, 0.112, 0.372], ["Se", "8d", 0.14, 0.4, 0.129]]}}, "measured": ["Measured at an unlisted temperature: a = 7.922 Å, b = 10.715 Å and c = 7.938 Å (Zeitschrift für Kristallographie 214, 341, 1999; COD 8103517). The relaxed volume is 13.4% larger. In the measured cell, the relaxed fractional coordinates put every atom within 0.21 Å of its measured place. One Th atom's nearest neighbours in the measured crystal include Se at 2.92 Å, and in the relaxed one those two lie 3.38 Å apart."], "notes_on_the_results": {"notes": ["Relaxed Th₂Se₅: space group Pbcn, 28 atoms in the primitive cell, 27.28 Å³ per atom, 7.47 g/cm³", "Neighbours: Th has 10 Se at 3.12 to 3.39 Å. Se1 has 4 Th at 3.15 Å. Se2 has 2 Se at 2.62 and 3.02 Å and 4 Th (1 at 3.14, 1 at 3.20 and 2 at 3.39 Å). Se3 has 2 Se at 3.02 and 3.10 Å and 4 Th at 3.12 to 3.24 Å.", "DFT ends in this structure both from the starting structure and from a learned potential's guess.", "Formation energy: −1.559 eV per atom, from fcc Th (space group Fm-3m) and trigonal Se (space group P3_121).", "Magnetism: no moments survive from a start with parallel spins.", "Band gap (vdW-DF2): 0.72 eV, indirect, from a point near k = (0.43, 0.5, 0.07) to a point near k = (0.48, 0, 0). At their nearest, the two edges' k-points lie 0.29 Å⁻¹ apart. The least direct gap is 0.74 eV, at a point near k = (0.48, 0, 0). Here k is in the reciprocal axes of the conventional cell."]}, "run_times": {"this_calculation": ["The learned potential PET-MAD, first guess at the structure, which DFT may not use (28 atoms): 11 s on 4 vCPUs (Intel Xeon).", "VASP, vdW-DF2 single point, 4 runs (28 atoms): from 2.9 min (8 k-points, spin-polarised, light settings) to 8.8 min (36 k-points) on 32 vCPUs, summing to 21 min.", "The learned potential PET-OMat, finite-difference Hessian to precondition DFT's relaxation, 6 runs (28 atoms): 8 to 10 s each on 4 vCPUs (AMD EPYC), summing to 55 s.", "VASP, vdW-DF2 relaxation, 6 runs (28 atoms): from 5.3 min (8 k-points, 3 steps) to 25 min (36 k-points, 6 steps) on 32 vCPUs, summing to 82 min.", "VASP, vdW-DF2 single point with band energies (28 atoms, 36 k-points, bands at 338 k-points): 41 min on 32 vCPUs (Intel Xeon).", "Together these used 77 vCPU-hours."]}}